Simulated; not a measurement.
{"formula": "Ag2SnGeS4", "space_group": "Pmn2_1", "property": "piezoelectric response", "method": {"name": "r²SCAN, from the Berry phases and stresses of strained cells, the Born charges and the vibrations at Γ, at 0 K", "program": "dft", "known_error": "In our tests of r²SCAN on three crystals like wurtzite, d₃₃ was 2 to 20% from the measured one, and a soft crystal's coefficients, or those whose electrons' and atoms' parts largely cancel, can be much further off."}, "notes": ["The coefficients are the independent ones of one domain, in Voigt's notation, with x along a and y in the plane of a and b. e is for a held strain, and d for a free crystal. Both change sign in the inverted crystal.", "The values leave out spin–orbit coupling.", "The remaining notes are on the crystal's structure and ground state.", "r²SCAN puts Cu's and Ag's filled d levels too high, so such a compound's gap is typically 0.6 to 1.1 eV too narrow, and can close."], "caution": "Some of these results are doubtful; see the notes after them.", "structure": {"cell": {"a": 9.177, "b": 6.549, "c": 6.229}, "sites": [["Ag", "4b", 0.2464, 0.2007, 0], ["Sn", "2a", 0, 0.7357, 0.0324], ["Ge", "2a", 0, 0.3385, 0.4964], ["S", "2a", 0, 0.347, 0.1324], ["S", "2a", 0, 0.663, 0.6123], ["S", "4b", 0.2037, 0.1863, 0.5945]], "relaxed_in": "r²SCAN", "starting_structure": "a calculated one from the Alexandria database"}, "values": {"largest_longitudinal_e_C_per_m2": 0.44, "largest_longitudinal_d_pC_per_N": null, "largest_shear_d_pC_per_N": null, "size_of_hydrostatic_d_pC_per_N": 2.4, "largest_longitudinal_g_mV_m_per_N": null, "largest_thickness_coupling_k2_percent": 2.6, "largest_shear_thickness_coupling_k2_percent": null, "largest_clamped_film_e31f_C_per_m2": 0.47, "largest_harvesting_figure_GPa": 2.5, "e_C_per_m2": {"e15": -0.12, "e24": 0.21, "e31": 0.0, "e32": 0.13, "e33": -0.44}, "d_pC_per_N": null, "elastic_constants_GPa": {"C11": 119, "C12": 30.8, "C13": 31.8, "C22": 58.7, "C23": 21.9, "C33": 70.5, "C44": 5.0, "C55": 14.9, "C66": 10.5}}, "ground_state": {"method": "r²SCAN", "program": "dft", "energy_above_hull_meV_per_atom": 11, "magnetic_order": "none"}, "notes_on_the_results": {"notes": ["Strain coefficients, for a free crystal, as calculated but too unsure to count: d₁₅ = −8.0, d₂₄ = 42.1, d₃₁ = 1.0, d₃₂ = 4.8 and d₃₃ = −8.1 pC/N.", "The longitudinal e is largest in size along c, at −0.44 C/m². Of that, +0.70 comes from the electrons with the atoms held, and −1.14 from the atoms' shifts.", "A plate's most nearly longitudinal thickness vibration has a coupling k² of up to 2.6%, with the plate's normal along c. Along it, the static permittivity with the cell held is 11.6, and the stiffness against stretching is 71 GPa. A shear thickness vibration's k² is too unsure to count as a result, since a small error in the forces would change it by more than a quarter.", "In a film that its substrate holds in the plane, the transverse coefficient e₃₁,f, which is the charge on its faces for a stretch in the plane, is up to 0.47 C/m² in size, with the film's normal along (x, y, z) = (0.00, 0.96, 0.29). With that normal, e₃₁,f is −0.47 C/m² for a stretch along (x, y, z) = (0.00, −0.29, 0.96), against −0.13 for one across that. Of the −0.47, +0.49 comes from the electrons with the atoms held, and −0.96 from the atoms' shifts. The harvesting figure e₃₁,f²/ε is up to 2.5 GPa, with the normal along (x, y, z) = (0.00, 0.96, 0.30), where the film's relative permittivity is 10.1.", "The strain coefficients d are too unsure to count one by one, since together they would change by more than a quarter with C₁₁, C₂₂, … C₆₆ each 1 GPa stiffer and the vibrations stiffer by their likely error. Most of that change comes from the elastic constants. So stiffened, the largest longitudinal d would be 11.9 pC/N, a plate's largest voltage coefficient g would be 125 mV m/N and the largest shear coefficient would be 29.7 pC/N. The hydrostatic coefficient, which is the polarisation that an equal pressure on all sides gives, is less sensitive, and is 2.4 pC/N in size. For a field along the polar axis, in whichever sense gives the larger result, the least of the three principal strain coefficients is −4.8 pC/N.", "Those oversensitive figures came out as follows: the shear k² 9.4%, the largest longitudinal d 16.7 pC/N, a plate's largest g 170.6 mV m/N and the largest shear coefficient 42.1 pC/N."]}, "run_times": {"this_property": ["r²SCAN DFPT Γ-point phonons, permittivity and Born charges with their ground state (16 atoms, 36 k-points, 567-point k-mesh for the density and further k-points of its own for the field's response): 5.6 min on 16 vCPUs (AMD EPYC).", "r²SCAN single point with Berry-phase polarisation (16 atoms, 120 k-points): 57 s on 4 vCPUs (Intel Xeon).", "r²SCAN single point with Berry-phase polarisation, 6 runs (16 atoms, 120 k-points): 16 to 23 s each on 16 vCPUs, summing to 1.9 min.", "Together these used 2.0 vCPU-hours."]}}